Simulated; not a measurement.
{"formula": "La2CdIrO6", "space_group": "P2_1/c", "property": "orbital make-up of the electronic states", "method": {"name": "r²SCAN, with Löwdin's projections of the states", "program": "our DFT code", "known_error": "In our tests on 61 crystals, our DFT code and VASP agreed within 0.05 eV on a centre and 1 point on a share nine times in ten, but another choice of orbitals often changes a share by 10 to 60% of itself, and typically moves a centre by 0.1 eV, or by 0.3 for an early metal's d and 0.7 for a metal's p."}, "notes": ["Our DFT code projects the states on free atoms' orbitals, made orthogonal by Löwdin's method, and our own script averages over energy, so counts and shares are approximate.", "A shell's centre is the mean energy of the middle 80% of its filled states, over all its element's atoms, and its marks are the means around their 10% and 90% points. Its count includes its share of the bonds, so a formally empty shell has one too.", "What a shell has below the lowest energy that is counted, as in the 2s bands of N, O and F, is left out, so its count can be short.", "In our tests against measurement (in arXiv:1505.05245 and arXiv:2007.11150), r²SCAN put the d states of Zn and Cd 1.6 to 3.2 eV too high.", "Energies are from the valence-band top, and states are counted down to −12 eV, or −17 for Cd 4d. A shell may have gaps between its marks, so its centre is a mean and needn't be a level. Weight in a distant band can pull a mark far out, and the centre too.", "The shares of the highest filled and the lowest empty state are means over any states that are degenerate with them. Those within 0.3 eV can differ, since a flatter band nearby can outweigh that state.", "The rest of the states lies in shells that aren't named, such as most elements' outer s, or in no orbital, as between the atoms. Most metals' empty p shells aren't projected on, so their neighbours' counts and shares take in part of that weight.", "The d shell of La is wide enough to take in part of the neighbours' states, so its weight in the filled states can be too high.", "The f shell of La is empty in the free atom, so its count is mixed in from other states, and its weight in the filled states depends much on the projection.", "These states are calculated without spin–orbit coupling, which would split Ir 5d, and could mix or swap the make-up of the band edges.", "The remaining notes are on the crystal's structure and ground state.", "The ground state's band edges weren't searched for again with spin–orbit coupling, so its gap with that may be too wide. The ground state's two gaps alone don't show whether spin–orbit coupling has inverted the bands.", "With spin–orbit coupling a gap in r²SCAN is usually too narrow, unless the bands are inverted, so it needn't be nearer the real one than the gap without.", "The magnetic orders were compared without spin–orbit coupling, which is strong on Ir, and can change which is lowest.", "r²SCAN can choose the wrong magnetic order, or give one to a crystal that really has none."], "caution": "The crystal's structure or ground state is in some doubt; see the notes after the results.", "structure": {"cell": {"a": 5.641, "b": 5.991, "c": 9.85, "beta": 125}, "sites": [["La", "4e", 0.27, 0.0659, 0.7483], ["Cd", "2a", 0, 0, 0], ["Ir", "2d", 0.5, 0, 0.5], ["O", "4e", 0.1541, 0.0398, 0.2663], ["O", "4e", 0.2561, 0.6852, 0.0553], ["O", "4e", 0.391, 0.2161, 0.0604]], "relaxed_in": "r²SCAN", "starting_structure": "a calculated one from the Alexandria database"}, "values": {"filled_shells": {"La 5d": {"electrons_per_atom": 1.2, "centre_eV": -4.15, "lower_mark_eV": -6.4, "upper_mark_eV": -1.8}, "La 4f": {"electrons_per_atom": 0.2, "centre_eV": -3.01, "lower_mark_eV": -5.4, "upper_mark_eV": -0.8}, "Cd 4d": {"electrons_per_atom": 9.9, "centre_eV": -8.14, "lower_mark_eV": -8.5, "upper_mark_eV": -6.1}, "Ir 5d": {"electrons_per_atom": 6.7, "centre_eV": -3.35, "lower_mark_eV": -6.3, "upper_mark_eV": -0.2}, "O 2p": {"electrons_per_atom": 4.9, "centre_eV": -3.65, "lower_mark_eV": -6.2, "upper_mark_eV": -1.7}}, "shares_within_0.3_eV_of_the_valence_band_top_percent": {"Ir 5d": 55, "O 2p": 37, "La 5d": 3, "La 4f": 1, "the rest": 2}, "shares_within_0.3_eV_of_the_conduction_band_bottom_percent": {"Ir 5d": 61, "O 2p": 30, "La 5d": 3, "La 4f": 1, "the rest": 3}, "shares_of_the_highest_filled_state_percent": {"Ir 5d": 56, "O 2p": 37, "La 5d": 4, "La 4f": 1, "the rest": 3}, "shares_of_the_lowest_empty_state_percent": {"Ir 5d": 62, "O 2p": 30, "La 5d": 3, "La 4f": 1, "the rest": 4}}, "ground_state": {"method": "r²SCAN", "program": "our DFT code", "energy_above_hull_meV_per_atom": 26, "magnetic_order": "antiferromagnetic", "kind_of_order_is_decided_in_this_method": false}, "notes_on_the_results": {"notes": ["The remaining notes are on the crystal's structure and ground state.", "The magnetic order is undecided, since the lowest states are too close to rank with confidence.", "The gap depends on the order: in r²SCAN and on the same k-points, another state, with a net moment of 1.0 μB per formula unit, has a gap that is 0.13 eV narrower.", "Without a U, the gap in r²SCAN of a compound with moments on an open d shell can be several times too narrow."]}, "run_times": {"this_property": ["Our DFT code, r²SCAN single point with density of states (40 atoms, 80 k-points, 360-point k-mesh for the density of states, spin-polarised): 7.3 min on 16 vCPUs (Intel Xeon)."]}}